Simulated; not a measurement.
{"formula": "Ba2CaSb2", "space_group": "Ibam", "property": "Mössbauer parameters", "of": {"nucleus": "121Sb"}, "method": {"name": "r²SCAN+rVV10", "program": "dft", "known_error": "In our tests its isomer shifts missed 16 measured ones by 0.5 mm/s on average, and its quadrupole couplings missed 83 measured ones of various elements, three of them Sb's, by 10% in the median."}, "notes": ["The parameters are for atoms at rest. Velocities are for the γ ray of 37.13 keV. The coupling is eQVzz, for the ground level's tabulated quadrupole moment Q of −543 mb (Stone, IAEA, INDC(NDS)-0833, 2021).", "The isomer shift is against InSb, from the density at the nucleus by a straight line that is fitted to the measured shifts of 16 sites. In our tests that line put InSb itself at +0.47 mm/s, and not at zero. How well it ranks similar crystals hasn't been tested.", "Spin–orbit coupling is left out, which can move the gradients at and beside Sb. In our tests it moved some heavy elements' by next to nothing, and Bi's in Bi₂Se₃ by over half.", "Where the asymmetry is near 1, the signs and Vzz's axis say little.", "The remaining notes are on the crystal's structure and ground state.", "Without spin–orbit coupling, a narrow gap in r²SCAN+rVV10 of a compound of Sb, Te, Hg or Tl can be too wide as well as too narrow."], "values": {"sites": {"Sb": {"isomer_shift_mm_per_s": 1.26, "quadrupole_coupling_mm_per_s": -1.49, "Vzz_1e21_V_per_m2": 3.4, "asymmetry": 0.9, "Vzz_axis": "at 66° to its shortest bond (to Ca)"}}}, "structure": {"cell": {"a": 8.296, "b": 13.896, "c": 7.213}, "sites": [["Ba", "8j", 0.1546, 0.3558, 0], ["Ca", "4a", 0, 0, 0.25], ["Sb", "8j", 0.2383, 0.112, 0]], "relaxed_in": "r²SCAN+rVV10", "starting_structure": "a calculated one from the Open Quantum Materials Database"}, "ground_state": {"method": "r²SCAN+rVV10", "program": "dft", "energy_above_hull_meV_per_atom": 30, "magnetic_order": "none"}, "notes_on_the_results": {"notes": ["By Löwdin's projections, Sb's valence shell holds 1.55 s and 4.15 p electrons, of which the p orbital along the axis of Vzz holds 1.38 electrons, and the two across it 1.38 each on average. These counts move charge from anions to cations, so they compare only between sites with like neighbours, and to about 0.03 electron. In our tests an imbalance of under 0.2 electron followed the gradient poorly. In a few test crystals an s electron was worth about −19 mm/s of shift, and a p electron +1.", "The remaining notes are on the crystal's structure and ground state.", "Another structure of this formula, one from Alexandria in space group P2_1/c, lies 16 meV per atom below the crystal."]}, "run_times": {"this_property": ["r²SCAN+rVV10 single point with electric field gradients (10 atoms, 5×5×5 k-mesh): 28 s on 4 vCPUs (AMD EPYC).", "r²SCAN+rVV10 single point (10 atoms, 5×5×5 k-mesh): 42 s on 4 vCPUs (AMD EPYC).", "Together these used 4.7 vCPU-minutes."]}}